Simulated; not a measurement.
{"formula": "Sc2Pt2Ga3Sn", "space_group": "Cm", "property": "optical response and colour of a metal", "method": {"name": "r²SCAN", "program": "dft", "known_error": "In our tests on 21 metals, its reflectance near 633 nm missed the measured one by 4 percentage points in the median, but by 19 to 28 in copper, TiN and AuAl₂, and in an earlier test by 38 in VN."}, "notes": ["The spectrum is that of independent particles, without local fields or spin–orbit coupling. The free electrons' damping isn't calculated, but taken as 0.1 eV. The transitions between bands are smeared by 0.1 eV, and their lifetimes, which would smooth peaks and dips, are left out.", "A reflectance is a flat surface's at normal incidence, and the colour is that of its mirror reflection in daylight. They and ε are means over polarisations. The film is free-standing and has that mean ε, and the sunlight is AM1.5G. The sphere is far smaller than the wavelength, and a value for a range is a mean over photon energy.", "The lowest plasmon is taken as the first energy at which ε₁ rises through zero with an ε₂ under 2, or under 5 if that zero is sharp. The strongest peak of energy loss can lie far higher. Over 8 eV ε₁ often grazes zero, so the plasmon can be many eV wide, and another zero could have counted. Its energy hasn't been tested against measurement.", "The remaining notes are on the crystal's structure and ground state.", "r²SCAN puts grey tin, the reference for Sn, about 0.1 eV per atom too far below white tin, the metal (against the real difference in Mehl et al., arXiv:2010.07168). So a metal's formation energy can be about 0.1 eV too high for each Sn atom, as our fit to measured intermetallics also finds, with a wide scatter. That changes its energy above the hull only where elemental Sn is a competing phase."], "values": {"unscreened_plasma_energy_of_free_electrons_eV": 3.62, "least_unscreened_plasma_energy_over_polarisations_eV": 2.76, "polarisation_of_plasmon_and_onset": "in the direction in which the crystal conducts best", "lowest_plasmon_eV": 14.88, "interband_onset_eV": null, "reflectance_percent": {"450 nm": 50, "550 nm": 53, "633 nm": 55, "650 nm": 55}, "permittivity_at_633_nm": {"ε1": 2.6, "ε2": 24}, "interband_ε2": {"0.5 eV": 37, "0.75 eV": 23, "1 eV": 24, "1.25 eV": 28, "1.5 eV": 28, "2 eV": 24, "3 eV": 16, "5 eV": 9.0}, "colour_CIELAB": {"L*": 78, "a*": 1, "b*": 3, "C*": 3}, "sunlight_absorbed_by_an_opaque_piece_percent": 45, "daylight_through_a_10_nm_film_percent": 21, "width_of_hyperbolic_range_eV": 0.0, "absorption_of_a_small_sphere_in_water_um2_per_um3": {"400 to 700 nm": 13, "700 to 1350 nm": 4.5}, "mean_interband_ε2_from_800_to_2500_nm": 26}, "structure": {"cell": {"a": 9.916, "b": 4.266, "c": 6.73, "beta": 90.77}, "sites": [["Sc", "2a", 0, 0, 0], ["Sc", "2a", 0.164, 0, 0.5336], ["Pt", "2a", 0.28, 0, 0.0162], ["Pt", "2a", 0.8722, 0, 0.5379], ["Ga", "2a", 0.4499, 0, 0.7324], ["Ga", "2a", 0.7058, 0, 0.8251], ["Ga", "2a", 0.7228, 0, 0.2234], ["Sn", "2a", 0.4584, 0, 0.3185]], "relaxed_in": "r²SCAN", "starting_structure": "a calculated one from the Open Quantum Materials Database"}, "ground_state": {"method": "r²SCAN", "program": "dft", "energy_above_hull_meV_per_atom": 39, "magnetic_order": "none"}, "notes_on_the_results": {"notes": ["The free electrons' plasma energy is 3.62 eV (4.3 along b, 3.7 at 6° from a and 2.8 nearly perpendicular to the ab plane). The plasmon is given for light polarised in the direction in which the crystal conducts best. That polarisation's ε₁ first rises through zero at 1.07 eV, but with an ε₂ of 23 that is too damped to count as a plasmon. The lowest zero that is sharp, or has little loss, is the plasmon at 14.88 eV.", "Up to 8 eV, the mean ε₂ of the transitions between bands has a local peak of 28 at 1.4 eV. For light polarised in the direction in which the crystal conducts best, the ε₂ of the transitions between bands is already over 1 at 0.3 eV, the lowest energy that is looked at, so no onset is given. A clear window, in which it stays under 1 just above the plasmon, is looked for only where the plasmon lies under 5 eV.", "At 633 nm, by axis, ε is −2.9 + 27i at 35° from a, 4.5 + 27i at 36° from c and 6.1 + 19i along b. Depending on the polarisation, the reflectance runs from 49 to 60%, a contrast of 11 points.", "The absorption of a small sphere of it in water has no strong, clear peak between 0.5 and 5 eV, but rises to 56 μm² per μm³ by 5 eV. The sphere's plasmon needs ε₁ near −3.5 and a small ε₂.", "From 1.74 eV to 5.49 eV, ε₁ is negative for one polarisation and positive for another, and that is the widest of several such stretches. But to count as hyperbolic it has to be larger in size than ε₂ in both, and no such range is 0.05 eV wide. Within that stretch it comes nearest at 3.29 eV, where ε is −3.2 + 13i at 36° from a and 3.8 + 15i along b."]}, "run_times": {"this_property": ["r²SCAN single point with independent-particle optics (8 atoms, 480 k-points, 240-point k-mesh for the optics, 119 bands, k·p interpolation between the k-points): 3.1 min on 4 vCPUs (AMD EPYC)."]}}